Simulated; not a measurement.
{"formula": "Sc3PTe2", "space_group": "C2/m", "property": "optical response and colour of a metal", "method": {"name": "r²SCAN", "program": "dft", "known_error": "In our tests on 21 metals, its reflectance near 633 nm missed the measured one by 4 percentage points in the median, but by 19 to 28 in copper, TiN and AuAl₂, and in an earlier test by 38 in VN."}, "notes": ["The spectrum is that of independent particles, without local fields or spin–orbit coupling. The free electrons' damping isn't calculated, but taken as 0.1 eV. The transitions between bands are smeared by 0.1 eV, and their lifetimes, which would smooth peaks and dips, are left out.", "A reflectance is a flat surface's at normal incidence, and the colour is that of its mirror reflection in daylight. They and ε are means over polarisations. The film is free-standing and has that mean ε, and the sunlight is AM1.5G. The sphere is far smaller than the wavelength, and a value for a range is a mean over photon energy. The dip is the lowest clear local minimum from 390 to 750 nm, and its place is only rough.", "The lowest plasmon is taken as the first energy at which ε₁ rises through zero with an ε₂ under 2, or under 5 if that zero is sharp. The strongest peak of energy loss can lie far higher. Over 8 eV ε₁ often grazes zero, so the plasmon can be many eV wide, and another zero could have counted. Its energy hasn't been tested against measurement."], "structure": {"cell": {"a": 6.939, "b": 11.994, "c": 7.068, "beta": 109.16}, "sites": [["Sc", "4i", 0.2934, 0, 0.79], ["Sc", "8j", 0.2457, 0.3184, 0.7852], ["P", "4g", 0, 0.3322, 0], ["Te", "2a", 0, 0, 0], ["Te", "2d", 0, 0.5, 0.5], ["Te", "4h", 0, 0.1588, 0.5]], "relaxed_in": "r²SCAN", "starting_structure": "a calculated one from the Alexandria database"}, "values": {"unscreened_plasma_energy_of_free_electrons_eV": 3.01, "least_unscreened_plasma_energy_over_polarisations_eV": 2.15, "polarisation_of_plasmon_and_onset": "in the direction in which the crystal conducts best", "lowest_plasmon_eV": 16.97, "interband_onset_eV": null, "reflectance_percent": {"450 nm": 30, "550 nm": 29, "633 nm": 31, "650 nm": 31}, "permittivity_at_633_nm": {"ε1": 4.7, "ε2": 7.6}, "dip_in_reflectance": {"wavelength_nm": 500, "reflectance_percent": 28}, "interband_ε2": {"0.5 eV": 13, "0.75 eV": 15, "1 eV": 7.7, "1.25 eV": 9.9, "1.5 eV": 9.8, "2 eV": 7.3, "3 eV": 7.7, "5 eV": 9.4}, "colour_CIELAB": {"L*": 61, "a*": 3, "b*": -1, "C*": 3}, "sunlight_absorbed_by_an_opaque_piece_percent": 62, "daylight_through_a_10_nm_film_percent": 51, "width_of_hyperbolic_range_eV": 0.04, "absorption_of_a_small_sphere_in_water_um2_per_um3": {"400 to 700 nm": 12, "700 to 1350 nm": 10}, "mean_interband_ε2_from_800_to_2500_nm": 11}, "ground_state": {"method": "r²SCAN", "program": "dft", "energy_above_hull_meV_per_atom": 36, "magnetic_order": "none"}, "notes_on_the_results": {"notes": ["The free electrons' plasma energy is 3.01 eV (3.4 along b, 3.3 at 7° from a and 2.1 nearly perpendicular to the ab plane). The plasmon is given for light polarised in the direction in which the crystal conducts best. That polarisation's ε₁ first rises through zero at 1.28 eV, but with an ε₂ of 6.6 that is too damped to count as a plasmon. The lowest zero that is sharp, or has little loss, is the plasmon at 16.97 eV.", "Up to 8 eV, the mean ε₂ of the transitions between bands has a local peak of 11 at 3.7 eV. For light polarised in the direction in which the crystal conducts best, the ε₂ of the transitions between bands is already over 1 at 0.3 eV, the lowest energy that is looked at, so no onset is given. A clear window, in which it stays under 1 just above the plasmon, is looked for only where the plasmon lies under 5 eV.", "At 633 nm, depending on the polarisation, the reflectance runs from 28 to 36%, a contrast of 8 points.", "Between 0.5 and 5 eV, a small sphere of it in water absorbs with its most prominent peak at 1.24 eV, where its cross-section for each volume is 12 μm² per μm³ and ε is −1.5 + 7.2i for the polarisation that absorbs most. By 5 eV that cross-section has risen further, to 47. The sphere's plasmon needs ε₁ near −3.5 and a small ε₂.", "From 0.56 eV to 1.31 eV, ε₁ is negative for one polarisation and positive for another, and that is the widest of several such stretches. But to count as hyperbolic it has to be larger in size than ε₂ in both, and no such range is 0.05 eV wide. Within that stretch it comes nearest at 0.96 eV, where ε is −10 + 10i along b and 16 + 4.6i perpendicular to the ab plane."]}, "run_times": {"this_property": ["r²SCAN single point with independent-particle optics (12 atoms, 240 k-points, 179 bands, k·p interpolation between the k-points): 64 s on 16 vCPUs (AMD EPYC)."]}}